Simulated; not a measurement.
{"step": "Ir(cyclo[CH2CHCHCHCHCH])(EtCp)* → Ir(EtCp)* + cyclo[CH2CHCHCHCHCH]*", "abbreviations": {"EtCp": "ethylcyclopentadienyl, C7H9"}, "face": "Ir(111)", "about": "Part of a network of reactions for the thermal atomic layer deposition of Ir on itself. The slab was cut from the crystal at rev-vdW-DF2's lattice (a = 3.859 Å), and is 11.1 Å thick, with its lowest 67% of atoms held. In rev-vdW-DF2's tests of this slab with Cl, CO and an adatom, a finer k-mesh than the energies' moved an energy of adsorption by up to 0.02 eV (1.0%), a wider cell (where the site was the same) by 0.05 eV (2.3%), and more held layers by 0.06 eV (2.9%), where the percentages are of those energies' mean size.", "method": "Plane-wave PAW DFT in our DFT code. rev-vdW-DF2 made the structures and vibrations, from starts that learned potentials proposed, and r²SCAN+rVV10, optB88-vdW and RPBE are single points on those structures. optB88-vdW is close kin to rev-vdW-DF2, so their agreement shows little, and RPBE has no dispersion, so it binds large fragments too weakly. A star marks what is adsorbed. Each fragment is alone in its cell on a clean face, where a film that grows is crowded and rough. Energies are electronic, with no zero-point energy unless they say so. The slab is Ir150, with its lowest 100 atoms held, in a cell of 1.61 nm² by 30 Å, with a dipole correction. Its k-mesh is 2×2 shifted for structures and 3×3 shifted for energies, which are extrapolated from a Gaussian smearing of 0.2 eV. Each energy had a search for lower electronic states. rev-vdW-DF2's also tested for a magnet, and the other methods have spin only where it found one. Wavenumbers are with the slab held still, so by the reduced mass the stretch of a bond to one of its atoms is too low, by up to about half where that atom is much the lighter. Reactants and products are each at their lowest found, and apart, from runs that aren't among those timed here. Atoms count as bonded within 1.22 times the sum of their covalent radii plus 0.1 Å, and hollows of different stacking aren't told apart.", "search": "The learned potential PET-MAD began 32 scans, and refined the lowest, which it also tried at 24 other places. Another learned potential climbed from 32 copies of the lowest tops. DFT tried 2 of the lowest paths, and a lower one may exist. Moves between sites and conformers are taken to be faster than the step. One calculator jumped between all these structures, which is the likely cause of any warning on its trajectory's energy.", "known_errors": ["Against 15 barriers of small molecules on Ru, Rh, Ir and NiAl, derived from measurements (three are those of functionals that match molecular beams, one of them RPBE), the mean absolute error was 0.41 eV (46% of the mean size) in rev-vdW-DF2, 0.50 (55%) in r²SCAN+rVV10, 0.35 (39%) in optB88-vdW and 0.16 (18%) in RPBE. On average rev-vdW-DF2 put the 7 from the gas 0.56 eV (77%) too low, the 5 splittings on the surface 0.29 eV (31%) too low and the 3 recombinations 0.28 eV (22%) too high. In rev-vdW-DF2, 29 differences between them of over 0.2 eV (0.87 on average) were 58% off, and 86% had the right sign. So rev-vdW-DF2 missed our pass mark (0.2 eV and 25%, with differences under 50% off and 85% right in sign). RPBE met it. Trends between faces are barely tested. No measured case had a halogen, a precursor or a large ligand, or was on Mo or a silicide.", "In all 26 whole reactions that were checked against tabulated enthalpies (of metal halides, carbonyls and RuO₄), all four methods put the way from the gaseous precursor to the film too far uphill, by a mean 1.6 to 1.9 eV a molecule (47% to 57% of the mean size). Their spread doesn't show this error, and how it's shared among the steps is unknown.", "A random 162 steps were searched again on PET-MAD alone, about three times as hard and from another seed. In rev-vdW-DF2 its top was over 0.1 eV lower (about 14% of a typical barrier) in 24, and that much higher in 11. Only 10 of the lower ones were converged saddles that lead to the products, and those were at most 0.5 eV lower.", "As a test of the program alone, VASP made r²SCAN+rVV10 single points on the same structures for 1099 steps of smaller fragments without spin. Its barriers differed from our DFT code's by a mean 0.004 eV (0.6% of their mean size), and by at most 0.03."], "outcome": "The top is a saddle that was converged on DFT's forces, with a negative curvature along its mode. DFT relaxations from its two sides gave the structures before and after it. Those could stop at 0.05 eV/Å, so either may be a shelf and no true minimum.", "top_above_the_reactants_eV": {"rev-vdW-DF2": 0.58, "r²SCAN+rVV10": 0.59, "optB88-vdW": 0.59, "RPBE": 0.55, "range": "0.04 eV, 7% of their mean size (0.01 eV without RPBE)"}, "reaction_energy_eV": {"rev-vdW-DF2": -0.89, "r²SCAN+rVV10": -1.0, "optB88-vdW": -0.86, "RPBE": -1.2, "range": "0.34 eV, 34% of their mean size (0.14 eV without RPBE)", "signs": "agree"}, "rates": {"about": "By transition-state theory, at kT/h over the highest in free energy of the top and the two sides, with no tunnelling, diffusion or count of equivalent paths. Where two fragments meet, a constant is per site, and is to be multiplied by both coverages. The adsorbate's atoms vibrate harmonically on a rigid slab, with imaginary modes and those under 50 cm⁻¹ raised to that, which understates the entropy of what is loosely bound.", "°C": [200, 300, 400], "forward": {"rev-vdW-DF2_zero_point_change_to_the_top_eV": -0.03, "rev-vdW-DF2_prefactor_over_the_top_at_300_°C_per_s": "5.4e+12", "log10_rate_constant_per_s": {"rev-vdW-DF2": [6.9, 7.9, 8.7], "r²SCAN+rVV10": [6.7, 7.8, 8.6], "optB88-vdW": [6.7, 7.8, 8.6], "RPBE": [7.1, 8.1, 8.8], "range": [0.4, 0.3, 0.2], "range_without_RPBE": [0.2, 0.1, 0.1]}}, "backward": {"rev-vdW-DF2_zero_point_change_to_the_top_eV": -0.01, "rev-vdW-DF2_prefactor_over_the_top_at_300_°C_per_s": "4.8e+11", "log10_rate_constant_per_s": {"rev-vdW-DF2": [-3.7, -1.1, 0.8], "r²SCAN+rVV10": [-5.1, -2.2, -0.1], "optB88-vdW": [-3.6, -0.9, 0.9], "RPBE": [-6.8, -3.6, -1.3], "range": [3.2, 2.7, 2.2], "range_without_RPBE": [1.5, 1.3, 1.0]}}}, "in_rev-vdW-DF2": {"apart": {"Ir(cyclo[CH2CHCHCHCHCH])(EtCp)*": "Ir to 3 Ir; C to 1 Ir (×4)", "Ir(EtCp)*": "Ir to 3 Ir", "cyclo[CH2CHCHCHCHCH]*": "C to 1 Ir (×5)"}, "along_the_path": {"before": {"eV_against_the_top_on_the_structures_mesh": -0.12, "parting_Ir1–C22_Å": 2.26, "bonded": "Ir to 3 Ir; C to 1 Ir (×4)"}, "top": {"eV_against_the_top_on_the_structures_mesh": 0.0, "parting_Ir1–C22_Å": 2.45, "bonded": "Ir to 3 Ir; C to 1 Ir (×4)"}, "after": {"eV_against_the_top_on_the_structures_mesh": -1.34, "parting_Ir1–C22_Å": 4.81, "bonded": "Ir to 3 Ir; C to 1 Ir (×5)"}}, "at_the_top": {"bonds_to_the_slab_Å": {"Ir1–Ir(s)": [2.61, 2.65, 2.69], "C18–Ir(s)": [2.2], "C20–Ir(s)": [2.17], "C27–Ir(s)": [2.12], "C29–Ir(s)": [2.19]}, "own_bonds_Å": {"C2–C6": 1.52, "Ir1–C9": 2.26, "C6–C9": 1.49, "Ir1–C10": 2.24, "C9–C10": 1.43, "Ir1–C12": 2.23, "C10–C12": 1.44, "Ir1–C14": 2.22, "C12–C14": 1.43, "Ir1–C16": 2.23, "C9–C16": 1.45, "C14–C16": 1.43, "C18–C20": 1.44, "Ir1–C22": 2.45, "C20–C22": 1.49, "C22–C24": 1.53, "C24–C27": 1.52, "C18–C29": 1.47, "C27–C29": 1.5}, "bader_charge_e": 0.15, "bader_charges_e": {"Ir1": 0.3, "C2": 0.03, "C6": 0.06, "C9": -0.04, "C10": -0.1, "C12": -0.09, "C14": -0.06, "C16": -0.09, "C18": -0.09, "C20": -0.07, "C22": -0.11, "C24": 0.05, "C27": -0.09, "C29": -0.08}, "work_function_eV": {"clean": 5.75, "with_it": 4.18}, "d_band_centre_of_the_bonded_atoms_when_clean_eV": -2.13, "largest_move_of_a_slab_atom_Å": 0.13, "wavenumbers_cm-1": "98i 41 56 80 95 100 123 146 151 161 192 212 225 250 295 304 316 343 380 417 433 491 521 531 536 545 584 616 752 758 797 803 813 824 840 853 858 883 891 896 900 915 972 983 997 1003 1031 1044 1045 1051 1053 1064 1072 1150 1169 1182 1205 1210 1245 1268 1282 1296 1307 1338 1345 1359 1364 1367 1376 1400 1403 1437 1444 1454 2806 2894 2920 2931 2949 2962 2989 2993 2998 3012 3015 3021 3081 3129 3139 3146", "structure_Å": "Ir1 0.00 0.00 2.18; C2 -1.68 -3.19 3.80; H3 -1.10 -3.26 4.73; H4 -0.99 -3.34 2.95; H5 -2.39 -4.03 3.78; C6 -2.41 -1.86 3.67; H7 -3.01 -1.85 2.74; H8 -3.14 -1.75 4.49; C9 -1.54 -0.65 3.69; C10 -0.28 -0.48 4.35; H11 0.28 -1.26 4.86; C12 0.13 0.90 4.22; H13 1.05 1.34 4.61; C14 -0.87 1.59 3.47; H15 -0.85 2.63 3.17; C16 -1.90 0.64 3.15; H17 -2.81 0.86 2.58; C18 4.73 -1.28 2.16; H19 5.68 -0.84 2.46; C20 3.56 -0.43 2.18; H21 3.75 0.62 2.46; C22 2.22 -0.94 2.59; H23 2.02 -0.38 3.50; C24 2.23 -2.43 2.92; H25 2.53 -2.52 3.99; H26 1.23 -2.88 2.83; C27 3.23 -3.25 2.10; H28 3.18 -4.31 2.42; C29 4.64 -2.75 2.11; H30 5.35 -3.27 2.77; Ir(s) 1.41 -0.77 0.12; Ir(s) 0.05 1.64 0.05; Ir(s) -1.35 -0.77 0.03; Ir(s) 4.15 -0.69 0.11; Ir(s) 2.75 -3.17 0.04; Ir(s) 5.47 -3.13 0.12"}}, "notes": ["Whatever has over nine atoms other than H is in a wider cell than the rest. Each energy is taken against its own cell's clean slab."], "doubts": ["Some of these results are doubtful; see the notes after them."], "notes_on_the_results": {"doubts": ["Ir(cyclo[CH2CHCHCHCHCH])(EtCp)* has a ring that lies on the slab, and holds its Ir by only one carbon, so it's well on the way to splitting."]}, "run_times": ["a search for a fragment's poses with the learned potential PET-MAD (180 atoms): 1,569 s on 16 vCPUs (AMD EPYC).", "a search for a step's saddles with the learned potential PET-MAD (180 atoms): 5,096 s on 16 vCPUs (AMD EPYC).", "rev-vdW-DF2 search for a saddle and its ends in our DFT code, with the learned potential PET-MAD choosing the steps (180 atoms): 3,752 s on 16 vCPUs (AMD EPYC).", "rev-vdW-DF2 relaxation of a slab in our DFT code (150 atoms): 177 s on 16 vCPUs (AMD EPYC).", "a run of our DFT code that needed more memory, 2 runs (150 to 180 atoms): 260 to 294 s each on 16 vCPUs (AMD EPYC).", "rev-vdW-DF2 single point on a slab in our DFT code, with a search for lower electronic states, 2 runs (150 to 180 atoms): 962 to 2,173 s each on 32 vCPUs (AMD EPYC, Intel Xeon).", "r²SCAN+rVV10 single point on a slab in our DFT code, with a search for lower electronic states, 2 runs (150 to 180 atoms): 475 to 1,251 s each on 16 vCPUs (AMD EPYC).", "optB88-vdW single point on a slab in our DFT code, with a search for lower electronic states, 2 runs (150 to 180 atoms): 189 to 405 s each on 16 vCPUs (AMD EPYC).", "RPBE single point on a slab in our DFT code, with a search for lower electronic states, 2 runs (150 to 180 atoms): 123 to 300 s each on 16 vCPUs (AMD EPYC).", "rev-vdW-DF2 single point on a slab in our DFT code, with a search for lower electronic states (150 atoms): 111 s on 16 vCPUs (AMD EPYC).", "searches for saddles and their ends with a learned potential, and not DFT (180 atoms): 15 s on one shared H100.", "rev-vdW-DF2 force constants of an adsorbate by finite differences in our DFT code, 5 runs (180 atoms): 2,495 to 3,462 s each on 16 vCPUs (AMD EPYC)."]}